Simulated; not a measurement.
{"formula": "Sc6Ge2BiSe3", "space_group": "C2/m", "property": "relaxed structure and formation energy", "method": {"name": "r²SCAN", "program": "dft", "known_error": "On compounds other than oxides and halides in our tests, it missed measured formation enthalpies by 0.06 eV per atom and volumes by 1.6% on average. Its competing phases and elements may have used any of our builds. Put on one zero, their energies agreed within 0.13 meV per atom in nine of ten, but about one magnetic run in fifty ended in another state."}, "notes": ["A learned potential took the relaxation's first steps, and DFT finished it. No distortion of lower symmetry was looked for, except any that an order of spins or orbitals brings, so the crystal may be unstable against one.", "The values with spin–orbit coupling rest on a further run, with no atom moved. All the others leave it out.", "The hull is built from a list of measured and predicted phases of these elements, in the same method. Most of those were relaxed by a learned potential and then loosely by DFT, which in a few left the potential's cell as it was.", "In our tests the cohesive energies of 22 transition metals missed by 0.4 eV per atom on average, and a compound carries its elements' errors in proportion.", "Without spin–orbit coupling, which lowers free atoms of Tl, Pb, Bi and Po, the cohesive energy is too high.", "The states at the Fermi level are averaged over about 0.1 eV.", "A label such as Sc1 counts that element's sites, in the structure's order.", "Our list of phases has no other structure of this formula, so none was compared."], "structure": {"cell": {"a": 17.244, "b": 3.94, "c": 7.95, "beta": 103.36}, "sites": [["Sc", "4i", 0.1716, 0, 0.5764], ["Sc", "4i", 0.1734, 0, 0.1038], ["Sc", "4i", 0.493, 0, 0.7326], ["Ge", "4i", 0.3325, 0, 0.664], ["Bi", "2a", 0, 0, 0], ["Se", "2c", 0, 0, 0.5], ["Se", "4i", 0.3356, 0, 0.1663]], "relaxed_in": "r²SCAN", "before_relaxation": {"source": "a calculated one from the Alexandria database", "space_group": "C2/m", "cell": {"a": 17.262, "b": 3.944, "c": 7.977, "beta": 103.33}, "sites": [["Sc", "4i", 0.1709, 0, 0.5776], ["Sc", "4i", 0.1741, 0, 0.1034], ["Sc", "4i", 0.4933, 0, 0.731], ["Ge", "4i", 0.3322, 0, 0.6636], ["Bi", "2a", 0, 0, 0], ["Se", "2c", 0, 0, 0.5], ["Se", "4i", 0.3361, 0, 0.166]]}}, "values": {"formation_energy_eV_per_atom": -1.383, "energy_above_hull_meV_per_atom": 35, "cohesive_energy_eV_per_atom": 4.87, "band_gap_eV": 0.0, "states_at_fermi_level_per_eV_per_atom": 0.23, "unenhanced_sommerfeld_coefficient_mJ_per_K2_per_mol_of_atoms": 0.54, "density_g_per_cm3": 5.44, "volume_Å3_per_atom": 21.9, "magnetic_order": "none", "formation_energy_with_spin_orbit_eV_per_atom": -1.38, "band_gap_with_spin_orbit_eV": 0.0, "states_at_fermi_level_with_spin_orbit_per_eV_per_atom": 0.24, "dimensions_of_bonding": 3, "is_polar": false, "nearest_neighbours_Å": {"Sc–Ge": 2.69, "Sc–Se": 2.72, "Sc–Bi": 2.88}, "neighbours": {"Sc1": "3 Ge (1 at 2.70 and 2 at 2.73 Å) and 3 Se (2 at 2.86 and 1 at 2.88 Å)", "Sc2": "2 Ge at 2.72 Å, 3 Se (1 at 2.73 and 2 at 2.89 Å) and 1 Bi at 2.91 Å", "Sc3": "1 Ge at 2.69 Å, 3 Se (2 at 2.72 and 1 at 2.88 Å) and 2 Bi at 2.88 Å", "Ge": "6 Sc at 2.69 to 2.73 Å [octahedron, angles 87 to 93°]", "Bi": "6 Sc (4 at 2.88 and 2 at 2.91 Å) [octahedron, angles 86 to 94°]", "Se1": "6 Sc (4 at 2.72 and 2 at 2.88 Å) [SeSc₆ octahedron, angles 86 to 94°]", "Se2": "6 Sc at 2.73 to 2.89 Å [SeSc₆ octahedron, angles 85 to 95°]"}, "shortest_distances_of_other_pairs_Å": {"Sc–Sc": 3.76, "Ge–Ge": 3.92, "Bi–Bi": 3.94, "Ge–Bi": 3.97}, "lowest_mixture_of_other_formulas": [{"formula": "Sc3GeSe2", "space_group": "Immm", "share_of_atoms": 0.75, "formation_energy_eV_per_atom": -1.603, "structure_is_from": "OQMD"}, {"formula": "ScBi", "space_group": "P6_3/mmc", "share_of_atoms": 0.167, "formation_energy_eV_per_atom": -0.85, "structure_is_from": "our own calculations"}, {"formula": "ScGe", "space_group": "Cmcm", "share_of_atoms": 0.083, "formation_energy_eV_per_atom": -0.895, "structure_is_from": "the Materials Project"}], "energy_above_that_mixture_meV_per_atom": 35}, "notes_on_the_results": {"notes": ["Through its 3 Se, each Sc shares edges with 3 Sc, and corners with 9 Sc (Sc–Se–Sc 85 to 180°). That count leaves out Ge and Bi.", "The formation energy is relative to hcp Sc (ferromagnetic in r²SCAN, unlike the real metal; the moments lower that metal by about 40 meV per Sc atom), diamond Ge, rhombohedral Bi and trigonal Se.", "No lower state came from starting with parallel spins."]}, "run_times": {"relaxation_and_ground_state": ["The learned potential PET-MAD, first guess at the structure, which DFT may not use (12 atoms): 12 s on 4 vCPUs (AMD EPYC).", "r²SCAN single point, 2 runs (12 atoms): 14 s (135 k-points, light settings) and 19 s (36 k-points, spin-polarised) on 4 vCPUs (AMD EPYC).", "r²SCAN single point, 3 runs (12 atoms): from 8 s (135 k-points, spin-polarised, light settings) to 13 s (405 k-points) on 16 vCPUs (AMD EPYC), summing to 30 s.", "r²SCAN relaxation (12 atoms, 160 k-points, 5 steps): 14 s on 16 vCPUs (AMD EPYC).", "r²SCAN single point with band energies (12 atoms, 200 k-points, bands at 282 k-points): 18 s on 16 vCPUs (AMD EPYC).", "r²SCAN single point with density of states (12 atoms, 80 k-points, 640-point k-mesh for the density of states): 13 s on 16 vCPUs (AMD EPYC).", "r²SCAN+SOC single point with density of states (12 atoms, 80 k-points, 640-point k-mesh for the density of states): 50 s on 16 vCPUs (AMD EPYC).", "Together these used 36 vCPU-minutes."]}}